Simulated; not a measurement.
{"formula": "AuSbO3", "space_group": "C2/m", "property": "point defect", "of": {"defect": "Sn on Sb's site"}, "method": {"name": "HSE06 supercell at one k-point, with the atoms held where r²SCAN left them after a search in PBEsol, and corrected for its size", "program": "VASP 6.6.1, with our DFT code for the band gap and the permittivities, our DFT code for the step to the valence-band top, and pydefect 0.10.1 for the correction", "known_error": "Twenty donors' levels were 0.13 eV from measured ones on average, but the eight deeper than 0.1 eV were 0.3 off and the worst 1.2; those tests had no host whose gap r²SCAN closes. Any check of this hybrid's levels against measurement, here or in the notes, used r²SCAN's step from the supercell's highest filled level to the valence-band top. None was repeated with the hybrid's own step, which is used here. That step is calculated in our DFT code, and is taken to be the same in VASP."}, "notes": ["Charges from +1 to −1 were calculated, in a supercell of 60 atoms whose images lie 9.5 Å apart. There, at one mean-value k-point, away from Γ, VASP relaxed eight defect structures with PBEsol, and then, with r²SCAN, the best at each charge that the defect held. A relaxation stops, often at its first step in the second functional, once it is predicted to gain under 4 meV more in the first or 8 meV in the second, and that gain is counted. One that runs out of steps may have up to 50 meV left. The size correction (after Kumagai and Oba) uses a static permittivity of 5.7 to 7.8 by axis, from our DFT code's perturbation theory with r²SCAN. That functional gives this crystal next to no gap, so the permittivity is a rough one, from a coarse k-mesh that avoids the points of high symmetry, and with the response to a field in HSE06."], "caution": "Some of these results are doubtful; see the notes after them.", "structure": {"cell": {"a": 5.394, "b": 9.218, "c": 6.471, "beta": 105.76}, "sites": [["Au", "4g", 0, 0.1813, 0], ["Sb", "4h", 0, 0.34, 0.5], ["O", "4i", 0.4458, 0, 0.6832], ["O", "8j", 0.1294, 0.1893, 0.329]], "relaxed_in": "r²SCAN", "starting_structure": "a calculated one from the Open Quantum Materials Database"}, "values": {"host_band_gap_eV": 0.52, "stable_charges": [0, -1], "further_charges_may_be_stable": true, "transition_levels": [{"charges": "0/-1", "above_valence_band_eV": null, "below_conduction_band_eV": null}]}, "ground_state": {"method": "r²SCAN", "program": "our DFT code", "energy_above_hull_meV_per_atom": 40, "magnetic_order": "none"}, "notes_on_the_results": {"notes": ["The perfect crystal gains by a distortion that a defect or a carrier set off in another calculation, so it is probably unstable at 0 K, and these numbers are for the undistorted form.", "VASP then ran HSE06 on two of the defect's structures and on the perfect cell, with the atoms held. Those are the states that were stable in r²SCAN or might become so, and the hybrid hasn't tested any other charge. The valence-band top is the perfect cell's highest level, moved by HSE06's own step from its k-point to the true top, and the gap of 0.5 eV is HSE06's by our DFT code. Spin–orbit coupling is left out, and may narrow that gap by up to a few tenths of an eV. The step from the perfect cell's highest filled level to the valence-band top is 0.26 eV, by two HSE06 runs in our DFT code on r²SCAN's structures: the perfect supercell at its one k-point, and the crystal's own cell on a k-mesh. Having only one k-point shifts that level, usually downwards through the exact exchange, and counting the step from it cancels that error.", "As the Fermi level rises through the gap, the defect's charge goes from 0 to −1. (0/−1) isn't settled: at a charge of 0, no state was found that holds its hole, but with a calculated band mass of 20 free-electron masses that would be bound too tightly for a hydrogen-like model. It isn't known whether the defect can turn positive.", "Counting from the valence-band top, the study from r²SCAN's energies, in the same gap, has (0/−1) not settled. That study's figures are by VASP.", "At a charge of −1, it has 6 O at 2.04 to 2.09 Å, where Sb had 6 O at 1.96 to 2.02 Å.", "In HSE06 some of the charge is in a band at a charge of 0, so that state is left out.", "These further numbers aren't settled. A state at a charge of 0 isn't counted, since some of the charge is in a band. If it is counted, then by HSE06's own states, at 0 and −1, (0/−1) lies 0.16 eV above the valence-band top. The energy of so spread a hole depends on the cell. At its one k-point, the perfect crystal's highest filled level lies 0.26 eV below the valence-band top, and the hole gains up to 0.14 eV by exchange with itself.", "With so narrow a gap in r²SCAN the bands are far from parabolic, so the band mass is rough, and so is a shallow level's depth. Only the nearest neighbours are listed, so longer bonds may be left out.", "The remaining notes are on the crystal's structure and ground state.", "The ground state's bands, in r²SCAN, touch or overlap only slightly, and that functional can close a real gap."]}, "run_times": {"this_property": ["Our DFT code, r²SCAN single point, 2 runs (10 atoms): 5 s (63 k-points) and 9 s (245 k-points) on 4 vCPUs.", "Our DFT code, r²SCAN single point with band energies, 5 runs (10 atoms): from 8 s (180 k-points, bands at 27 k-points) to 2.7 min (180 k-points, bands at 1,373 k-points) on 4 vCPUs, summing to 3.4 min.", "Our DFT code, HSE06 single point with band energies, 2 runs (10 atoms, 100 k-points): 52 s (bands at 4 k-points) and 2.2 min (bands at 5 k-points) on 16 vCPUs.", "Our DFT code, r²SCAN DFPT permittivity and Born charges with their ground state (10 atoms, 48 k-points): 2.4 min on 4 vCPUs (AMD EPYC 9R45).", "Our DFT code, HSE06 DFPT permittivity and Born charges with their ground state (10 atoms, 48 k-points): 12 min on 16 vCPUs (AMD EPYC).", "Our DFT code, r²SCAN DFPT Γ-point phonons with their ground state (10 atoms, 48 k-points): 20 s on 16 vCPUs (AMD EPYC).", "pydefect, finite-size charge corrections, 8 runs: 2 to 3 s each on 4 vCPUs, summing to 21 s.", "Our DFT code, HSE06 single point of the perfect supercell for the step to the valence-band top (60 atoms, 1 k-point): 40 s on 16 vCPUs (Intel Xeon).", "Our DFT code, HSE06 single point with band edges for the step to the valence-band top (10 atoms, 144 k-points): 45 s on 16 vCPUs (Intel Xeon).", "Its runs, timed or not, include those on the perfect crystal, and the semilocal search for the defect's structures."]}}